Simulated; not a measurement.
{"formula": "Y6Co2Ag", "space_group": "Immm", "property": "Bader charges", "method": {"name": "r²SCAN, with Bader's analysis of the density", "program": "our DFT code", "known_error": "In our tests on over 100 crystals, our DFT code's and VASP's mean charges of an element differed by 0.01 e in the median, and by about 0.3 e at most, in perchlorates, where our DFT code's match a calculation with all the electrons."}, "notes": ["Sites are numbered by element in the order of the structure's list, and are given only where an element's atoms differ by 0.05 e or more.", "A Bader charge is not an oxidation state: in a salt it's usually smaller, and in an alloy it also counts how the atoms share the space.", "Our own script averages the atoms' charges, and gives any maximum of the density on a bond between two like atoms of a non-metal or metalloid to those atoms.", "Electrons between the atoms, as in an electride, count as an atom's unless the density has a maximum there.", "The remaining notes are on the crystal's structure and ground state.", "r²SCAN puts the magnetic metals Cr, Fe and Co too low in energy beside many of their compounds, so one that has been made can seem unstable, most of all where that element is among its competing phases.", "r²SCAN can give a metal moments that are too large, or that the real one lacks, and can choose the wrong order."], "structure": {"cell": {"a": 9.334, "b": 9.658, "c": 9.997}, "sites": [["Y", "8l", 0, 0.3068, 0.2409], ["Y", "8m", 0.184, 0, 0.1717], ["Y", "8n", 0.2806, 0.321, 0], ["Co", "4g", 0, 0.1668, 0], ["Co", "4i", 0, 0, 0.391], ["Ag", "2b", 0, 0.5, 0.5], ["Ag", "2d", 0.5, 0, 0.5]], "relaxed_in": "r²SCAN", "starting_structure": "a calculated one from the Alexandria database"}, "values": {"mean_charges_e": {"Y": 1.08, "Co": -2.1, "Ag": -2.27}, "charges_of_unlike_sites_e": {"Y1": 0.86, "Y2": 1.17, "Y3": 1.2, "Co1": -2.14, "Co2": -2.06, "Ag1": -2.38, "Ag2": -2.16}, "mean_basin_volumes_Å3": {"Y": 21.7, "Co": 28.0, "Ag": 39.0}}, "ground_state": {"method": "r²SCAN", "program": "our DFT code", "energy_above_hull_meV_per_atom": 23, "magnetic_order": "antiferromagnetic"}, "run_times": {"this_property": ["Our DFT code, r²SCAN single point with Bader charges (36 atoms, 108 k-points, spin-polarised): 9.1 min on 16 vCPUs (AMD EPYC)."]}}